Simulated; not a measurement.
{"formula": "CuGa2AsSe2", "space_group": "I-4m2", "property": "band gap", "method": {"name": "HSE06, without phonons or spin–orbit coupling, but for the values that name the coupling", "program": "dft", "known_error": "In our tests on 80 compounds of Cu or Ag, HSE06 missed the measured gap by 0.35 eV on average, and was usually too narrow."}, "notes": ["The change that spin–orbit coupling makes to the gap is from HSE06 made self-consistent with it."], "values": {"band_gap_eV": 0.89, "gap_type": "direct", "valence_top_at": "Γ", "conduction_bottom_at": "Γ", "least_direct_gap_eV": 0.89, "band_gap_with_spin_orbit_eV": 0.81, "least_direct_gap_with_spin_orbit_eV": 0.81}, "structure": {"cell": {"a": 3.963, "c": 16.922}, "sites": [["Cu", "2a", 0, 0, 0], ["Ga", "4e", 0, 0, 0.3338], ["As", "2c", 0, 0.5, 0.25], ["Se", "4f", 0, 0.5, 0.5803]], "relaxed_in": "r²SCAN", "starting_structure": "a calculated one, made by putting other elements into a structure from the Materials Project or the Crystallography Open Database and relaxing it with the learned potential PET-OMat"}, "ground_state": {"method": "r²SCAN", "program": "dft", "energy_above_hull_meV_per_atom": 12, "band_gap_eV": 0.19, "magnetic_order": "none"}, "run_times": {"this_property": ["HSE06 single point with band energies, 2 runs (6 atoms, 147 k-points): 37 s (bands at 3 k-points) and 46 s (bands at 1 k-point) on 16 vCPUs.", "HSE06 single point (6 atoms, 147 k-points): 38 s on 16 vCPUs (Intel Xeon).", "r²SCAN+SOC single point with band energies (6 atoms, 100 k-points, with a search for the band edges): 63 s on 16 vCPUs (Intel Xeon).", "HSE06+SOC single point (6 atoms, 147 k-points): 2.0 min on 16 vCPUs (AMD EPYC).", "HSE06+SOC single point with band energies (6 atoms, 147 k-points, bands at 3 k-points): 7.8 min on 16 vCPUs (AMD EPYC).", "Together these used 3.4 vCPU-hours."]}}